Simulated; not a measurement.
{"formula": "Ra2PoSe2", "space_group": "I4/mmm", "property": "refractive index and optical absorption", "method": {"name": "r²SCAN with spin–orbit coupling, by independent particles, with the shift that would give HSE06's gap without the coupling, and without excitons, local fields or phonons", "program": "dft", "known_error": "In our tests it missed 15 measured gaps of compounds of Tl, Pb or Bi by 0.4 eV on average, mostly too low, and eight refractive indices were 4% too high."}, "notes": ["Each transition is smeared by 0.1 eV, which limits how well an onset is placed.", "The remaining notes are on the crystal's structure and ground state.", "Nearly all the compounds of Po and Ra from which the hull is built are copies of like elements' compounds, so a missing competing phase is likelier than usual.", "Without spin–orbit coupling, the gap in r²SCAN+rVV10 of a compound of Pb, Bi or Po can be far wider than the real one, as it is in PbTe and Bi₂Te₃.", "With spin–orbit coupling a gap in r²SCAN+rVV10 is usually too narrow, so it needn't be nearer the real one than the gap without."], "caution": "Some of these results are doubtful; see the notes after them.", "structure": {"cell": {"a": 4.686, "c": 17.106}, "sites": [["Ra", "4e", 0, 0, 0.3648], ["Po", "2a", 0, 0, 0], ["Se", "4e", 0, 0, 0.1707]], "relaxed_in": "r²SCAN+rVV10", "starting_structure": "a guess, made by putting other elements into another crystal's structure, with its cell estimated from like compounds, by learned potentials and a fit to DFT's volumes"}, "values": {"refractive_index_at_long_wavelengths": 2.58, "electronic_permittivity": 6.64, "refractive_index_at_589_nm": 2.92, "refractive_index_at_589_nm_by_polarisation": {"across c": 2.58, "along c": 3.51}, "birefringence_at_long_wavelengths": 0.644, "birefringence_at_589_nm": 0.927, "abbe_number": null, "onset_of_direct_absorption_at_1_per_μm_eV": 2.13, "onset_above_band_gap_eV": 0.61, "onset_of_direct_absorption_at_10_per_μm_eV": 2.77, "direct_absorption_at_589_nm_per_μm": 0.91, "efficiency_of_an_ideal_solar_cell_0.5_μm_thick_by_direct_absorption_percent": 14.2}, "ground_state": {"method": "r²SCAN+rVV10", "program": "dft", "energy_above_hull_meV_per_atom": 31, "magnetic_order": "none"}, "notes_on_the_results": {"notes": ["Every transition is moved up by 0.36 eV, which without the coupling would make the least direct gap 2.28 eV, as in HSE06. The coupling narrows r²SCAN's least direct gap by 0.40 eV, to 1.52 eV, which the shift makes 1.88 eV. It narrows r²SCAN's band gap by 0.20 eV, and the same change turns the 1.72 eV in HSE06 into 1.52 eV.", "The absorption at 589 nm is rough: near that height above the edge, a sum on this k-mesh without the coupling is up to 60% off the converged absorption. The absorption that is given below without the coupling is the converged one.", "Some polarisation reaches 1 per μm at 2.03 eV, and at 2.48 eV all of them do, a spread of 0.45 eV. By axis, it is first reached at 2.03 eV across c and 2.48 eV along c.", "Up to 9 eV, the mean ε₂, smoothed by 0.1 eV, has a peak of 14 at 3.7 eV.", "Light of 589 nm lies above the direct gap, so the index there is the real part of a complex one, which we haven't tested and which can change fast with the wavelength. The mean index rises by 0.3385 from 656 to 486 nm, for an Abbe number of 5.7, which doesn't count, since the crystal absorbs at or near those wavelengths.", "Sunlight (AM1.5G) offers 28.4 mA/cm² above the band gap of 1.52 eV, of which a film 500 nm thick on a mirror, with no reflection at its front, absorbs 12.9 by direct transitions. With only the radiative loss of a perfect absorber with that gap, a film's efficiency would be 14.2%. With so indirect a gap a real film also absorbs with a phonon's help, as silicon does, and could be far more efficient.", "Without the coupling, by the same functional and shift, absorption would reach 1 per μm at 2.46 eV, which is 0.74 eV above its band gap of 1.72 eV; the spread between polarisations would be 0.25 eV; the index at 589 nm would be 2.88; a film's efficiency would be 8.8%."]}, "run_times": {"this_property": ["r²SCAN single point, 2 runs (5 atoms): 8 s (75 k-points) and 19 s (243 k-points) on 4 vCPUs (Intel Xeon).", "r²SCAN single point with band energies, 3 runs (5 atoms, 75 k-points): from 8 s (bands at 6 k-points) to 22 s (bands at 56 k-points) on 4 vCPUs (Intel Xeon), summing to 42 s.", "HSE06 single point with band energies, 2 runs (5 atoms, 72 k-points): 36 s (bands at 2 k-points) and 36 s (bands at 1 k-point) on 16 vCPUs (Intel Xeon).", "r²SCAN+SOC single point with band energies (5 atoms, 75 k-points, with a search for the band edges over many further k-points): 75 s on 16 vCPUs (Intel Xeon).", "r²SCAN+SOC single point with independent-particle optics (5 atoms, 72 k-points, 9,000-point k-mesh for the optics, 86 empty bands): 22 min on 32 vCPUs (Intel Xeon).", "r²SCAN single point with independent-particle optics (5 atoms, 72 k-points, 9,000-point k-mesh for the optics, 43 empty bands): 75 s on 16 vCPUs (AMD EPYC).", "r²SCAN single point with independent-particle optics (5 atoms, 100 k-points, 43 empty bands, k·p interpolation between the k-points): 3.8 min on 4 vCPUs (Intel Xeon).", "Together these used 13 vCPU-hours."]}}